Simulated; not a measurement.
{"material": "amorphous SiO₂/largely crystalline HfO₂ with an oxide layer of 75% Ba and 25% W", "family": "dipole layers between amorphous silica and largely crystalline hafnia", "design": {"dopant": "W", "codopant": "Ba", "share": 75}, "added_cations_1e14_per_cm2": {"Ba": 5.44, "W": 1.81}, "method": "Learned potentials made this structure. NEP89 quenched the two films, and PET-MAD relaxed them, and then, with every mass set to 25 u, melted the middle of the stack at 5000 K, held it at 3200 K for 4.5 ps, cooled it to 1400 K in 9 ps and then to 100 K, and relaxed it. r²SCAN at 500 eV (PAW, Γ point, dipole correction) then relaxed it for up to 12 steps, towards 0.12 eV/Å. Atoms tagged 0 stayed where the potentials put them, and those tagged 2 moved as one body. The undoped stacks' and crystalline oxides' values were calculated beforehand in the DFT code, with the same PAW files. A threshold shift is the vacuum step of a blank, which is the same stack with a layer of HfO₂, less this stack's.", "check_against_measurements": "This method missed its check: for six elements, differences between mean shifts were 0.32 V off, where 0.25 was allowed and predicting no change gives 0.44. That supports a large change's direction, and not its size. The other quantities are unchecked. No measured shift was compared for Ba. No measured shift was compared for W.", "limits": "There is no silicon channel, gate metal or fixed charge, and the layer was put at the interface by hand. The potentials have no explicit long-range electrostatics. PET-MAD's energies favour large dipoles more than r²SCAN's do, so it probably exaggerates differences between layers. The slab's free faces can set its gap. The melt's height is fixed by an assumed volume for each oxide, which the added thickness mostly repeats.", "note": "This is one small glass. Its step scatters from glass to glass by 0.6 to 1.2 V, depending on the layer, so only the mean of many is a prediction. A state's shares are as the DFT code divides it among the atoms, and another division would give other shares.", "zero_of_the_shifts": "The blank only adds HfO₂ to HfO₂, which should shift nothing, yet its vacuum step lies 0.26 ± 0.05 V from that of the stack with no layer, for an unknown cause. So the zero of these shifts is unsure by about that much, and those from the blank were mostly more negative than the measured ones.", "threshold_shift_of_all_cells_V": {"mean": -1.109, "standard_error": 0.077, "cells": 126, "mean_from_the_stack_with_no_layer": -0.844}, "r2SCAN": {"vacuum_step_hafnia_less_silica_eV": -1.526, "slab_gap_eV": 3.646, "highest_filled_state_shares": {"O": 0.94, "Si": 0.02, "Hf": 0.01, "Ba": 0.03, "W": 0.0}, "lowest_empty_state_shares": {"O": 0.39, "Si": 0.0, "Hf": 0.08, "Ba": 0.01, "W": 0.53}, "threshold_shift_V": 0.25, "largest_force_left_eV_per_angstrom": 0.119, "dopants": {"Ba": {"effective_coordination_number": 6.14, "oxygen_bond_angstrom": 2.767, "share_of_its_oxygens_on_Si": 0.6, "share_of_its_oxygens_on_Hf": 0.37}, "W": {"effective_coordination_number": 4.74, "oxygen_bond_angstrom": 1.846, "share_of_its_oxygens_on_Si": 0.1, "share_of_its_oxygens_on_Hf": 0.6}}, "Si_O_Si_bridges": 44, "oxygens_on_one_Si": 9, "O_O_bonds": 0}, "structure_from_the_learned_potentials": {"cell_angstrom": [10.5, 10.5, 30.0], "elements": "O O O O O O Si O Si Si Si O O O O O Si Si Si O O O O O O Si Si Si O O O Si O O O O Si O O O O Si O O O O Si Si O O Si Si O O Si O O O O O Si Si Si Si O O O Si O O O Si O O Hf O O Hf Hf Hf O O O Hf O O O O Hf O O O Hf O O Hf O O O O Hf O Hf O O Hf O O O O O O Hf Hf Hf O Hf Hf O O O Hf Hf O Hf O O O Hf O Hf O O O O O O O O Hf Hf O O Hf O O Ba O O O O Ba O O W Ba O Ba W O Ba O O Ba", "tags": "01000110010010111010110110011101111010000110111101110000110000011010101022221112112112212212212122211122122221112211111112221112121121212122221111111111111111111111", "positions_angstrom": [[2.609, 7.785, 8.248], [0.989, 7.702, 15.79], [5.663, 5.964, 8.465], [4.306, 8.141, 6.3], [8.296, 1.01, 6.137], [9.961, 0.803, 10.779], [9.222, 2.225, 11.202], [8.242, 5.737, 7.46], [5.286, 4.387, 8.399], [1.032, 6.495, 14.715], [10.488, 8.053, 6.414], [6.395, 3.799, 7.39], [1.702, 4.654, 9.826], [2.153, 3.563, 5.68], [5.605, 3.66, 9.799], [1.299, 9.832, 9.278], [2.356, 4.909, 11.313], [8.825, 5.439, 5.974], [1.277, 8.215, 9.108], [3.838, 4.085, 7.737], [5.279, 1.038, 10.294], [2.99, 6.385, 11.395], [0.274, 1.742, 5.97], [7.659, 2.227, 10.711], [5.876, 8.165, 11.661], [6.728, 1.001, 6.467], [0.624, 3.317, 6.214], [2.964, 0.027, 12.986], [7.614, 7.045, 9.8], [9.305, 2.483, 12.776], [6.477, 1.127, 8.095], [5.938, 0.063, 9.198], [3.572, 3.861, 11.431], [7.086, 9.657, 9.886], [5.612, 2.62, 12.243], [6.797, 8.0, 7.484], [0.797, 3.43, 9.328], [1.538, 8.068, 5.896], [9.853, 0.628, 8.164], [2.889, 5.972, 6.225], [6.051, 10.086, 6.043], [2.278, 7.731, 12.066], [1.374, 1.917, 9.43], [4.785, 4.361, 5.32], [3.028, 1.612, 12.524], [2.24, 9.441, 11.947], [4.03, 2.906, 12.631], [0.382, 0.621, 9.422], [9.567, 6.902, 5.676], [9.908, 3.407, 10.238], [5.058, 8.573, 13.015], [7.302, 8.345, 10.843], [9.976, 4.324, 5.644], [4.895, 9.647, 8.364], [7.15, 6.618, 8.277], [6.222, 2.207, 5.483], [4.562, 10.137, 13.062], [1.1, 7.644, 10.612], [7.487, 4.775, 5.211], [0.604, 3.731, 7.768], [3.409, 4.463, 6.203], [5.507, 8.925, 7.046], [6.265, 3.812, 5.769], [6.062, 2.402, 10.689], [2.072, 10.5, 14.323], [0.049, 7.833, 8.066], [2.398, 5.626, 14.925], [2.859, 7.511, 6.664], [8.537, 8.392, 11.833], [9.984, 9.557, 6.065], [6.016, 8.421, 14.322], [9.77, 0.587, 6.557], [8.845, 3.539, 22.775], [1.852, 8.79, 22.782], [7.096, 10.204, 23.26], [3.596, 1.144, 24.789], [8.407, 8.271, 15.218], [3.368, 0.648, 19.286], [1.777, 3.511, 20.583], [5.347, 2.291, 24.363], [3.383, 3.119, 16.595], [0.231, 7.552, 20.241], [3.601, 8.835, 24.74], [0.056, 0.845, 19.591], [5.8, 3.773, 16.39], [1.848, 6.068, 22.972], [7.098, 6.395, 24.784], [0.071, 4.651, 21.115], [7.097, 4.954, 23.259], [1.848, 3.54, 22.778], [7.002, 2.07, 20.829], [5.35, 3.537, 22.776], [3.597, 10.203, 23.264], [5.617, 7.02, 19.622], [8.847, 8.788, 22.778], [4.06, 4.952, 15.781], [0.099, 6.394, 24.787], [5.346, 0.817, 22.975], [7.098, 1.145, 24.785], [8.916, 9.942, 19.165], [8.89, 3.483, 20.589], [3.742, 6.242, 17.337], [8.846, 2.292, 24.36], [3.599, 3.586, 24.734], [3.32, 7.523, 20.304], [1.85, 7.539, 24.364], [1.848, 0.818, 22.974], [0.097, 1.146, 24.787], [3.599, 6.393, 24.785], [1.703, 1.959, 19.118], [7.361, 6.333, 16.841], [3.66, 4.686, 21.145], [0.097, 10.205, 23.263], [3.598, 4.954, 23.259], [8.989, 8.553, 20.616], [8.202, 7.205, 19.505], [5.432, 3.398, 20.721], [3.774, 5.825, 19.268], [7.129, 4.707, 21.086], [8.895, 1.91, 19.119], [5.364, 4.511, 19.045], [5.348, 7.54, 24.36], [1.848, 2.291, 24.362], [0.097, 8.836, 24.738], [5.201, 8.672, 20.632], [3.536, 9.958, 21.116], [3.838, 2.207, 20.437], [8.847, 0.815, 22.972], [1.755, 8.66, 20.707], [5.346, 8.788, 22.776], [7.212, 0.661, 19.455], [7.096, 9.661, 21.061], [5.348, 6.066, 22.97], [0.074, 2.205, 21.006], [7.095, 8.837, 24.735], [5.632, 1.328, 15.338], [7.098, 3.588, 24.737], [5.32, 10.083, 19.253], [0.094, 3.587, 24.734], [0.097, 4.955, 23.26], [8.848, 7.54, 24.364], [8.848, 6.067, 22.973], [0.097, 10.002, 21.177], [7.078, 5.752, 18.802], [1.724, 9.89, 19.1], [8.664, 4.56, 18.896], [10.492, 6.231, 17.91], [3.804, 0.674, 17.345], [5.433, 6.13, 15.038], [7.792, 5.924, 13.851], [6.075, 1.816, 18.198], [9.598, 5.924, 11.756], [1.99, 4.871, 19.137], [1.21, 4.574, 12.365], [7.152, 7.008, 15.092], [3.298, 8.798, 15.979], [3.632, 7.814, 13.209], [7.128, 3.354, 14.246], [4.965, 2.122, 16.736], [10.343, 5.429, 14.851], [1.181, 3.168, 14.382], [4.051, 3.584, 14.064], [1.074, 7.294, 13.188], [10.051, 9.527, 13.569]]}, "structure_after_r2SCAN": {"cell_angstrom": [10.5, 10.5, 30.0], "elements": "O O O O O O Si O Si Si Si O O O O O Si Si Si O O O O O O Si Si Si O O O Si O O O O Si O O O O Si O O O O Si Si O O Si Si O O Si O O O O O Si Si Si Si O O O Si O O O Si O O Hf O O Hf Hf Hf O O O Hf O O O O Hf O O O Hf O O Hf O O O O Hf O Hf O O Hf O O O O O O Hf Hf Hf O Hf Hf O O O Hf Hf O Hf O O O Hf O Hf O O O O O O O O Hf Hf O O Hf O O Ba O O O O Ba O O W Ba O Ba W O Ba O O Ba", "tags": "01000110010010111010110110011101111010000110111101110000110000011010101022221112112112212212212122211122122221112211111112221112121121212122221111111111111111111111", "positions_angstrom": [[2.609, 7.785, 8.248], [0.988, 7.756, 15.708], [5.663, 5.964, 8.465], [4.306, 8.141, 6.3], [8.296, 1.01, 6.137], [10.004, 0.789, 10.772], [9.256, 2.202, 11.201], [8.242, 5.737, 7.46], [5.286, 4.387, 8.399], [1.026, 6.554, 14.634], [10.488, 8.053, 6.414], [6.395, 3.799, 7.39], [1.669, 4.7, 9.797], [2.153, 3.563, 5.68], [5.665, 3.655, 9.782], [1.33, 9.852, 9.225], [2.362, 4.943, 11.267], [8.825, 5.439, 5.974], [1.281, 8.237, 9.084], [3.838, 4.085, 7.737], [5.3, 1.033, 10.296], [2.982, 6.423, 11.354], [0.274, 1.742, 5.97], [7.689, 2.197, 10.738], [5.865, 8.168, 11.58], [6.728, 1.001, 6.467], [0.624, 3.317, 6.214], [2.98, 0.067, 12.893], [7.628, 7.04, 9.79], [9.357, 2.446, 12.778], [6.477, 1.127, 8.095], [5.946, 0.06, 9.191], [3.585, 3.896, 11.317], [7.114, 9.663, 9.85], [5.619, 2.656, 12.211], [6.797, 8.0, 7.484], [0.805, 3.438, 9.324], [1.538, 8.068, 5.896], [9.853, 0.628, 8.164], [2.889, 5.972, 6.225], [6.051, 10.086, 6.043], [2.266, 7.772, 12.009], [1.397, 1.929, 9.416], [4.785, 4.361, 5.32], [3.039, 1.647, 12.424], [2.249, 9.478, 11.869], [4.025, 2.946, 12.529], [0.408, 0.633, 9.399], [9.567, 6.902, 5.676], [9.916, 3.388, 10.232], [5.057, 8.604, 12.925], [7.31, 8.352, 10.807], [9.976, 4.324, 5.644], [4.895, 9.647, 8.364], [7.15, 6.618, 8.277], [6.222, 2.207, 5.483], [4.575, 10.169, 12.943], [1.09, 7.682, 10.586], [7.487, 4.775, 5.211], [0.604, 3.731, 7.768], [3.409, 4.463, 6.203], [5.507, 8.925, 7.046], [6.265, 3.812, 5.769], [6.096, 2.392, 10.675], [2.098, 10.547, 14.234], [0.049, 7.833, 8.066], [2.402, 5.705, 14.756], [2.859, 7.511, 6.664], [8.533, 8.406, 11.807], [9.984, 9.557, 6.065], [6.035, 8.475, 14.223], [9.77, 0.587, 6.557], [8.605, 3.451, 22.55], [1.612, 8.702, 22.557], [6.856, 10.116, 23.036], [3.356, 1.056, 24.565], [8.429, 8.278, 15.148], [3.135, 0.615, 19.057], [1.542, 3.47, 20.34], [5.107, 2.203, 24.138], [3.278, 3.22, 16.447], [0.007, 7.507, 20.022], [3.361, 8.747, 24.516], [-0.169, 0.781, 19.367], [5.739, 3.798, 16.275], [1.608, 5.98, 22.748], [6.858, 6.307, 24.56], [-0.167, 4.583, 20.889], [6.857, 4.866, 23.034], [1.608, 3.452, 22.553], [6.771, 1.978, 20.633], [5.11, 3.449, 22.552], [3.357, 10.115, 23.039], [5.406, 6.944, 19.461], [8.607, 8.7, 22.554], [4.033, 5.026, 15.618], [-0.141, 6.307, 24.562], [5.106, 0.729, 22.75], [6.858, 1.057, 24.56], [8.69, 9.859, 18.939], [8.658, 3.406, 20.364], [3.671, 6.276, 17.175], [8.606, 2.204, 24.136], [3.359, 3.498, 24.51], [3.091, 7.483, 20.07], [1.61, 7.451, 24.14], [1.608, 0.73, 22.749], [-0.143, 1.058, 24.563], [3.359, 6.305, 24.561], [1.463, 1.918, 18.874], [7.316, 6.33, 16.692], [3.422, 4.617, 20.923], [-0.143, 10.117, 23.038], [3.358, 4.866, 23.034], [8.764, 8.482, 20.4], [7.974, 7.106, 19.352], [5.205, 3.314, 20.504], [3.553, 5.774, 19.074], [6.894, 4.62, 20.86], [8.663, 1.835, 18.896], [5.126, 4.439, 18.844], [5.108, 7.452, 24.136], [1.608, 2.203, 24.138], [-0.143, 8.748, 24.514], [4.961, 8.616, 20.407], [3.304, 9.912, 20.891], [3.594, 2.146, 20.227], [8.607, 0.727, 22.748], [1.525, 8.615, 20.474], [5.106, 8.701, 22.551], [6.988, 0.579, 19.252], [6.858, 9.594, 20.841], [5.108, 5.978, 22.746], [-0.153, 2.136, 20.775], [6.855, 8.749, 24.51], [5.494, 1.381, 15.166], [6.858, 3.5, 24.512], [5.086, 10.0, 18.998], [-0.146, 3.499, 24.509], [-0.143, 4.867, 23.035], [8.608, 7.452, 24.139], [8.608, 5.979, 22.748], [-0.129, 9.944, 20.954], [6.854, 5.673, 18.607], [1.509, 9.848, 18.864], [8.43, 4.476, 18.675], [10.207, 6.263, 17.642], [3.628, 0.744, 17.14], [5.435, 6.173, 14.885], [7.807, 5.956, 13.716], [5.894, 1.798, 18.039], [9.625, 5.957, 11.676], [1.766, 4.83, 18.901], [1.235, 4.585, 12.329], [7.156, 7.044, 14.949], [3.318, 8.814, 15.876], [3.626, 7.864, 13.146], [7.161, 3.397, 14.195], [4.826, 2.173, 16.566], [10.343, 5.481, 14.823], [1.202, 3.172, 14.353], [4.004, 3.648, 13.946], [1.047, 7.345, 13.117], [10.072, 9.594, 13.483]]}, "run_times": ["melt and quench of 2 cells with the learned potential PET-MAD, 64 runs (164 atoms): 1,806 to 5,911 s each on 4 vCPUs (AMD EPYC, Intel Xeon).", "r²SCAN relaxation, 127 runs (164 atoms): 127 to 850 s each on 16 vCPUs (AMD EPYC, Intel Xeon).", "HSE06 single point, 4 runs (164 atoms): 457 to 719 s each on 16 vCPUs (AMD EPYC)."]}